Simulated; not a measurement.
{"formula": "LaYBiAs", "space_group": "R3m", "property": "electric field gradients and quadrupole couplings", "method": {"name": "r²SCAN+rVV10", "program": "dft", "known_error": "In our tests on 74 crystals, 83 quadrupole couplings of various elements lay typically 10% from the measured ones, and within 25% four times in five, though small ones can be far off."}, "notes": ["The gradients are for atoms at rest. Vzz is the tensor's principal value of largest size. A coupling is the size of eQVzz/h, for the isotope's tabulated quadrupole moment Q (Stone, IAEA, INDC(NDS)-0833, 2021, and for Bi arXiv:2503.19488). The gradients are calculated with harder PAW data than usual, which can change the gradients at elements other than Bi by about a tenth.", "Spin–orbit coupling is left out, which can move the gradients at and beside Bi. In our tests it moved some heavy elements' by next to nothing, and Bi's in Bi₂Se₃ by over half."], "caution": "Some of these results are doubtful; see the notes after them.", "values": {"sites": {"La": {"Vzz_1e21_V_per_m2": 0.84, "asymmetry": 0.0, "isotope": "139La", "quadrupole_coupling_size_MHz": 4.16, "highest_NQR_line_MHz": 0.892}, "Y": {"Vzz_1e21_V_per_m2": -0.03}, "Bi": {"Vzz_1e21_V_per_m2": -0.73, "asymmetry": 0.0, "Vzz_axis": "along c", "isotope": "209Bi", "quadrupole_coupling_size_MHz": 7.48, "highest_NQR_line_MHz": 1.25}, "As": {"Vzz_1e21_V_per_m2": -1.09, "asymmetry": 0.0, "isotope": "75As", "quadrupole_coupling_size_MHz": 8.16, "highest_NQR_line_MHz": 4.08}}}, "structure": {"cell": {"a": 4.383, "c": 21.698}, "sites": [["La", "3a", 0, 0, 0], ["Y", "3a", 0, 0, 0.4865], ["Bi", "3a", 0, 0, 0.2385], ["As", "3a", 0, 0, 0.7469]], "relaxed_in": "r²SCAN+rVV10", "starting_structure": "a calculated one from the Alexandria database"}, "ground_state": {"method": "r²SCAN+rVV10", "program": "dft", "energy_above_hull_meV_per_atom": 75, "magnetic_order": "none"}, "notes_on_the_results": {"notes": ["At Bi, a coarser mesh of k-points changes the gradient by 12%.", "By Löwdin's projections, Bi's p orbital along the axis of Vzz holds 1.30 electrons, and the two across it 1.30 each on average. These counts move charge from anions to cations, so they compare only between sites with like neighbours, and to about 0.03 electron. In our tests an imbalance of under 0.2 electron followed the gradient poorly.", "At La, Y and As, a coarser mesh of k-points may change the gradient by up to a quarter, or by 0.04 × 10²¹ V/m² where it is small.", "At Y the asymmetry comes out as 0.00. Only Vzz is given as a value, and it shows only that the gradient is near zero, since in a metal so small a one may be mostly the k-mesh's noise.", "The remaining notes are on the crystal's structure and ground state.", "Spin–orbit coupling takes the ground state's density of states at the Fermi level from 0.11 to 0.15 per eV per atom."]}, "run_times": {"this_property": ["r²SCAN+rVV10 single point with electric field gradients, 2 runs (4 atoms, 800 eV cutoff): 35 s (4,000 k-points) and 66 s (8,788 k-points) on 16 vCPUs (AMD EPYC).", "r²SCAN+rVV10 single point (4 atoms, 2,025 k-points): 36 s on 4 vCPUs (AMD EPYC).", "Together these used 29 vCPU-minutes."]}}